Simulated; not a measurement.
{"formula": "Ca3Mn2Si3O12", "space_group": "I4_1/a", "property": "lattice thermal conductivity", "of": {"temperature_K": 300}, "method": {"name": "the phonons' Boltzmann equation with three-phonon, four-phonon and isotope scattering but none by spins, and wave-like tunnelling between branches, on forces from r²SCAN+U", "program": "The DFT code, phono3py 4.13 and FourPhonon 1.3, with our own scripts for the force constants", "known_error": "In our test of r²SCAN near 300 K on 44 crystals that are bonded in three dimensions, it lay typically 13% above single crystals' measured values and 50% above polycrystals', and one in ten was off by a factor of 2. None of those was a metal or a magnet, or held hydrogen."}, "notes": ["The crystal is taken as perfectly ordered, and any mixing of its elements on one kind of site, as in a solid solution, would usually lower the conductivity, and greatly if their masses differ widely.", "The conductivity is a mean over directions, for the perfect lattice as it is at 0 K, whether or not that survives to this temperature.", "The force constants were fitted to the forces in 36 randomly displaced supercells, with Born charges found by perturbation theory with PBEsol+U, on the crystal as relaxed in that, with a U of 3.9 eV on Mn.", "The forces are those of the antiferromagnetic state that was calculated, at 0 K. Heat that the spins carry is left out, and so is their scattering of phonons. That scattering would lower the lattice's part, above all where the spins are disordered. In our test at 300 K, MnF₂, MnO and MnTe, and NiO and Fe₂O₃ with a U, came out at 0.7 to 1.4 times their measured conductivities, but Cr₂O₃ at 3.4 times.", "The strongest bonds set the cubic forces' share, which says little of a loosely held atom.", "The carriers' medians are weighted by the heat that each mode carries, and that of the free path needn't be the product of the other two. These medians follow whichever modes still carry the heat, so more scattering can raise them.", "Branches are counted from the lowest at each wavevector.", "The phonons' mesh has 250 wavevectors, and a listed mode's share of the heat is that of all its equivalent wavevectors together. The modes nearest Γ also stand for the longer waves that the mesh misses, so their shares, and those of the lowest frequencies, depend on the mesh.", "Tunnelling between branches is in the conductivity, and is left out of the shares of the heat and of the medians.", "An element's sites are numbered in the order in which the structure lists them.", "The heat capacity and the diffusivity too are the vibrations' alone.", "Wavevectors q are in the reciprocal axes of the conventional cell.", "The remaining notes are on the crystal's structure and ground state.", "In our tests on oxides, the gap in r²SCAN with a U missed measured ones by 0.5 eV on average, and was about as often too wide as too narrow.", "r²SCAN+U can choose the wrong magnetic order, or give one to a crystal that really has none.", "With a U, an order of the d orbitals can distort a crystal far more than it really does."], "structure": {"origin_choice": 2, "cell": {"a": 12.058, "c": 12.099}, "sites": [["Ca", "8e", 0, 0.25, 0.3726], ["Ca", "16f", 0.1251, 0.0025, 0.7502], ["Mn", "8c", 0, 0, 0], ["Mn", "8d", 0, 0, 0.5], ["Si", "4a", 0, 0.25, 0.125], ["Si", "4b", 0, 0.25, 0.625], ["Si", "16f", 0.1251, 0.4959, 0.7588], ["O", "16f", 0.0377, 0.4478, 0.8534], ["O", "16f", 0.0411, 0.0469, 0.3337], ["O", "16f", 0.0447, 0.1528, 0.0407], ["O", "16f", 0.0501, 0.3434, 0.5386], ["O", "16f", 0.1472, 0.0424, 0.5418], ["O", "16f", 0.1658, 0.4638, 0.0583]], "relaxed_in": "r²SCAN+U (U = 1.7 eV on Mn)", "starting_structure": "a calculated one from the Materials Project"}, "values": {"conductivity_W_per_m_K": 2.8, "conductivity_by_axis_W_per_m_K": {"a": 2.9, "b": 2.9, "c": 2.7}, "isotopically_pure_conductivity_W_per_m_K": 2.8, "conductivity_in_100_nm_grains_W_per_m_K": 2.3, "conductivity_by_axis_within_one_100_nm_grain_W_per_m_K": {"a": 2.4, "b": 2.4, "c": 2.3}, "frequency_below_which_heat_is_carried_in_100_nm_grains_cm-1": {"50%": 95, "90%": 286}, "percent_of_heat_by_the_lowest_three_branches_in_100_nm_grains": 47, "lattice_thermal_diffusivity_mm2_per_s": 1.1, "isochoric_heat_capacity_MJ_per_m3_K": 2.62, "heat_carriers": {"median_free_path_nm": 18, "median_speed_km_per_s": 4.0, "median_lifetime_ps": 4.2, "percent_of_heat_capacity_that_carries_half_the_heat": 0.31}, "frequency_below_which_heat_is_carried_cm-1": {"50%": 62, "90%": 250}, "percent_of_heat_by_frequency_cm-1": {"0 to 50": 36, "50 to 100": 28, "100 to 150": 14, "150 to 200": 7, "200 to 250": 5, "250 to 300": 3, "300 to 350": 2, "350 to 400": 1, "over 400": 4}, "percent_of_heat_by_branch": {"1": 14, "2": 26, "3": 18, "4": 3, "5": 4, "6": 3, "7 to 240": 31}, "modes_that_carry_the_most_heat": [{"branch": 2, "at": "q = (1/5, 0, 0)", "equivalent_wavevectors": 4, "frequency_cm-1": 24, "speed_km_per_s": 4.3, "lifetime_ps": 57, "percent_of_heat": 8.2}, {"branch": 3, "at": "q = (1/5, 0, 0)", "equivalent_wavevectors": 4, "frequency_cm-1": 43, "speed_km_per_s": 7.5, "lifetime_ps": 9.5, "percent_of_heat": 4.2}, {"branch": 3, "at": "q = (1/5, 1/5, 0)", "equivalent_wavevectors": 4, "frequency_cm-1": 62, "speed_km_per_s": 7.8, "lifetime_ps": 9.4, "percent_of_heat": 3.8}, {"branch": 1, "at": "q = (1/5, 0, 1/5)", "equivalent_wavevectors": 8, "frequency_cm-1": 33, "speed_km_per_s": 4.1, "lifetime_ps": 16, "percent_of_heat": 3.7}, {"branch": 3, "at": "q = (0, 0, 1/5)", "equivalent_wavevectors": 2, "frequency_cm-1": 45, "speed_km_per_s": 8.1, "lifetime_ps": 14, "percent_of_heat": 3.6}, {"branch": 3, "at": "q = (1/5, 0, 1/5)", "equivalent_wavevectors": 8, "frequency_cm-1": 59, "speed_km_per_s": 7.1, "lifetime_ps": 5.3, "percent_of_heat": 3.5}, {"branch": 2, "at": "q = (1/5, 0, 1/5)", "equivalent_wavevectors": 8, "frequency_cm-1": 36, "speed_km_per_s": 4.4, "lifetime_ps": 11, "percent_of_heat": 2.8}, {"branch": 1, "at": "q = (1/5, 0, 0)", "equivalent_wavevectors": 4, "frequency_cm-1": 22, "speed_km_per_s": 4.0, "lifetime_ps": 21, "percent_of_heat": 2.6}], "heat_capacity_weighted_anharmonic_linewidth_percent_of_frequency": 1.9, "cubic_forces_at_classical_thermal_displacements_percent_of_harmonic": 14, "four_phonon_percent_of_heat_carrying_phonons_scattering": 6, "tunnelling_percent_of_conductivity": 36}, "ground_state": {"method": "r²SCAN+U", "program": "dft", "energy_above_hull_meV_per_atom": 5, "magnetic_order": "antiferromagnetic"}, "notes_on_the_results": {"notes": ["The conductivity would be 4% higher without four-phonon scattering, and unchanged in the relaxation-time approximation.", "Our own correction for the longest sound waves, which phono3py's mesh samples poorly, gives 10% of the conductivity.", "The grains' walls are taken to scatter every phonon. The conductivity in grains includes 1.0 W/(m K) of tunnelling, which was calculated again with the walls' scattering added to the modes' widths. The values by axis within one grain include tunnelling.", "Tunnelling isn't calculated again for the mean values without four-phonon scattering and with one isotope of each element, but is held at 1.0 W/(m K).", "By the fitted force constants, the lowest optical mode at Γ is 93 cm⁻¹, with 60% of its kinetic energy on O (29% on O4 and 14% on O2), 21% on Ca (12% on Ca1) and 19% on Si; and the lowest mode of the waves that double the cell, at the zone-boundary point q = (0, 0, 1), is 55 cm⁻¹, moving the atoms mostly perpendicular to c, with 53% of its kinetic energy on O (21% on O4 and 12% on O2), 20% on Si, 13% on Mn and 13% on Ca. A mode can be low because its atoms are heavy, so these shares needn't show which atom is held most loosely.", "A separate calculation of its harmonic spectrum, by frozen waves, found no imaginary mode at its own wavevectors.", "The remaining notes are on the crystal's structure and ground state.", "The crystal's relaxation began in space group Ia-3d with 80 atoms in the primitive cell, and didn't keep that symmetry."]}, "run_times": {"this_property": ["Drawing of randomly displaced supercells: 10 s on 4 vCPUs (AMD EPYC).", "r²SCAN+U single point, 38 runs (spin-polarised): from 90 s (240 atoms, 2 k-points) to 9.9 min (240 atoms, 12 k-points) on 16 vCPUs (AMD EPYC), summing to 2.7 h.", "r²SCAN+U single point, 2 runs (400 atoms, 2×2×2 k-mesh, spin-polarised): 9.2 to 9.3 min each on 32 vCPUs (AMD EPYC).", "PBEsol+U single point, 3 runs (80 atoms, spin-polarised): from 25 s (16 k-points) to 57 s (45 k-points) on 16 vCPUs (AMD EPYC), summing to 1.8 min.", "PBEsol+U search for the lowest filling of the orbitals (80 atoms, 4 k-points, spin-polarised, light settings): 58 s on 4 vCPUs (AMD EPYC).", "PBEsol+U relaxation (80 atoms, 16 k-points, spin-polarised, 7 steps): 70 s on 16 vCPUs (AMD EPYC).", "PBEsol+U single point with band energies, 2 runs (80 atoms, 45 k-points, spin-polarised): 79 s (bands at 26 k-points) and 79 s (bands at 25 k-points) on 16 vCPUs (AMD EPYC).", "PBEsol+U DFPT permittivity and Born charges with their ground state (80 atoms, 3×3×3 k-mesh, further k-points of its own for the field's response, spin-polarised): 5.9 min on 16 vCPUs (AMD EPYC).", "phono3py and FourPhonon, phonon Boltzmann transport with three-phonon scattering and randomly sampled four-phonon processes, after a fit of force constants to given forces (80 atoms, 250 three-phonon q-points): 62 min on 32 vCPUs (Intel Xeon).", "Together these used 90 vCPU-hours."]}}